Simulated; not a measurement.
{"formula": "ZnSnP2", "space_group": "I-42d", "property": "relaxed structure and ground state", "method": {"name": "BEEF-vdW", "program": "VASP 6.6.1", "in_general": "The crystal is relaxed with density functional theory in VASP, a plane-wave PAW code, using BEEF-vdW, a nonlocal van der Waals functional that was trained on molecules, solids and surfaces, with spin. DFT starts from a learned potential's guess (PET-MAD or PET-OMat) where that lies near the starting structure, and from the starting structure too where the guess goes far. A few collinear magnetic orders are tried wherever a moment survives, and the relaxation keeps the starting symmetry unless such an order lowers it. All this is at 0 K, for perfectly ordered crystals, without zero-point energy, spin–orbit coupling or a Hubbard U. VASP gives the energies, forces and stresses, and our own optimiser moves the atoms and the cell, with the stress corrected for the finite cutoff."}, "values": {"volume_Å3_per_atom": 23.53, "density_g_per_cm3": 4.34, "formation_energy_eV_per_atom": -0.219, "band_gap_eV": 0.7, "least_direct_gap_eV": 0.7, "magnetic_order": "none"}, "structure": {"cell": {"a": 5.727, "c": 11.476}, "sites": [["Zn", "4a", 0, 0, 0], ["Sn", "4b", 0, 0, 0.5], ["P", "8d", 0.2293, 0.25, 0.125]], "relaxed_in": "BEEF-vdW", "starting_structure": "a calculated one from the Materials Project", "before_relaxation": {"space_group": "I-42d", "cell": {"a": 5.648, "c": 11.324}, "sites": [["Zn", "4a", 0, 0, 0], ["Sn", "4b", 0, 0, 0.5], ["P", "8d", 0.2286, 0.25, 0.125]]}}, "notes_on_the_results": {"notes": ["Relaxed ZnSnP₂: space group I-42d, 8 atoms in the primitive cell, 23.53 Å³ per atom, 4.34 g/cm³", "Neighbours: Zn has 4 P at 2.42 Å [ZnP₄ tetrahedron]. Sn has 4 P at 2.55 Å [SnP₄ tetrahedron]. P has 2 Zn at 2.42 Å and 2 Sn at 2.55 Å.", "Formation energy: −0.219 eV per atom, from hcp Zn (space group P6_3/mmc), grey Sn (space group Fd-3m) and black P (space group Cmce; measured enthalpies start from red P or else from white P, which lies higher).", "Magnetism: no moments survive from a start with parallel spins.", "Band gap (BEEF-vdW): 0.70 eV, direct, at Γ."]}, "run_times": {"this_calculation": ["VASP, BEEF-vdW single point, 3 runs (8 atoms): from 34 s (32 k-points, spin-polarised, light settings) to 55 s (147 k-points) on 16 vCPUs (AMD EPYC), summing to 2.1 min.", "The learned potential PET-OMat, finite-difference Hessian to precondition DFT's relaxation (8 atoms): 11 s on 4 vCPUs (AMD EPYC).", "VASP, BEEF-vdW relaxation (8 atoms, 75 k-points, 3 steps): 77 s on 16 vCPUs (AMD EPYC).", "VASP, BEEF-vdW single point with band energies (8 atoms, 147 k-points, bands at 73 k-points): 2.0 min on 16 vCPUs (AMD EPYC).", "Together these used 87 vCPU-minutes."]}}